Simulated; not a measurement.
{"formula": "Pd2InAl", "space_group": "P2_1", "property": "orbital make-up of the electronic states", "method": {"name": "r²SCAN, with Löwdin's projections of the states", "program": "our DFT code", "known_error": "In our tests on 61 crystals, our DFT code and VASP agreed within 0.05 eV on a centre and 1 point on a share nine times in ten, but another choice of orbitals often changes a share by 10 to 60% of itself, and typically moves a centre by 0.1 eV, or by 0.3 for an early metal's d and 0.7 for a metal's p."}, "notes": ["Our DFT code projects the states on free atoms' orbitals, made orthogonal by Löwdin's method, and our own script averages over energy, so counts and shares are approximate.", "A shell's centre is the mean energy of the middle 80% of its filled states, over all its element's atoms, and its marks are the means around their 10% and 90% points. Its count includes its share of the bonds, so a formally empty shell has one too.", "Energies are from the Fermi level, and states are counted down to −12 eV, or −17 for In 5s, In 5p and Al 3p. A shell may have gaps between its marks, so its centre is a mean and needn't be a level. Weight in a distant band can pull a mark far out, and the centre too.", "Densities of states are of both spins, and are converged to about 5%, except beside narrow peaks and in dips. Those at the Fermi level are averaged over about 0.1 eV, so beside a steep edge they take in its tail.", "The rest of the states lies in shells that aren't named, such as most elements' outer s, or in no orbital, as between the atoms. Most metals' empty p shells aren't projected on, so their neighbours' counts and shares take in part of that weight.", "These states are calculated without spin–orbit coupling, which would split In 5p."], "caution": "The crystal's structure or ground state is in some doubt; see the notes after the results.", "structure": {"cell": {"a": 5.047, "b": 5.063, "c": 5.076, "beta": 91.92}, "sites": [["Pd", "2a", 0.1354, 0, 0.3783], ["Pd", "2a", 0.3443, 0.7158, 0.9078], ["In", "2a", 0.3435, 0.5055, 0.4076], ["Al", "2a", 0.1566, 0.1965, 0.9119]], "relaxed_in": "r²SCAN", "starting_structure": "a calculated one from the Open Quantum Materials Database"}, "values": {"filled_shells": {"Pd 4d": {"electrons_per_atom": 9.3, "centre_eV": -3.39, "lower_mark_eV": -5.0, "upper_mark_eV": -2.0}, "In 5s": {"electrons_per_atom": 1.0, "centre_eV": -6.32, "lower_mark_eV": -9.0, "upper_mark_eV": -1.3}, "In 5p": {"electrons_per_atom": 2.1, "centre_eV": -3.72, "lower_mark_eV": -7.4, "upper_mark_eV": -0.5}, "Al 3p": {"electrons_per_atom": 2.1, "centre_eV": -3.66, "lower_mark_eV": -7.5, "upper_mark_eV": -0.5}}, "states_at_the_fermi_level_per_eV_per_atom": 0.29, "mean_states_per_eV_per_atom_in_ranges_from_the_fermi_level": {"−1.5 to 0 eV": 0.4, "−0.3 to 0 eV": 0.39, "0 to 0.3 eV": 0.2, "0 to 1.5 eV": 0.21}, "shares_at_the_fermi_level_percent": {"Pd 4d": 28, "Al 3p": 26, "In 5p": 25, "In 5s": 6, "the rest": 16}, "states_at_the_fermi_level_per_eV_per_atom_of_its_element": {"Pd 4d": 0.16, "In 5s": 0.074, "In 5p": 0.29, "Al 3p": 0.3}}, "ground_state": {"method": "r²SCAN", "program": "our DFT code", "energy_above_hull_meV_per_atom": 55, "magnetic_order": "none"}, "notes_on_the_results": {"notes": ["Within 1.5 eV of the Fermi level the density of states, per eV and atom and averaged over about 0.1 eV, is highest (0.44) at −0.50 eV. Within 1.5 eV of the Fermi level it is lowest (0.11) at +0.45 eV.", "The remaining notes are on the crystal's structure and ground state.", "Another structure of this formula, one from Alexandria in space group P4/mmm, lies 41 meV per atom below the crystal."]}, "run_times": {"this_property": ["Our DFT code, r²SCAN single point with density of states (8 atoms, 7×7×7 k-mesh, 13×13×13 k-mesh for the density of states): 50 s on 16 vCPUs (AMD EPYC)."]}}